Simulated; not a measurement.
{"formula": "Ca4PrO(BO3)3", "space_group": "Cm", "property": "formation and cohesive energy", "units": {"formation energy": "eV per atom"}, "notes": ["The measured volume is a single paper's, mostly at room temperature, and other papers' can differ from it by 1 or 2%.", "These energies are for 0 K, without zero-point motion, and without spin–orbit coupling unless their method names it.", "The starting structure is a measured one from the Crystallography Open Database, with 18 atoms in the primitive cell.", "Our PAW files hold the 4f electrons of Pr in the core, as those of a trivalent ion, so its 4f moments and levels are left out unless a method treats that shell by name.", "A method without structure_from relaxed the crystal itself. Its time sums all of its runs on this crystal, with any search of magnetic orders. A method with structure_from starts from that ground state, whose runs its time leaves out, and so does one with relaxed_again_from, which then relaxes the crystal by its own method. Runs on elements and free atoms, which many crystals share, are mostly left out too. Machines differ, so like runs' times can differ severalfold. K-points are counted before symmetry."], "calculated": {"the local density approximation": [{"method": "LDA", "program": "dft", "notes": ["Its PAW files were made for PBE, and in tests two programs' LDA formation energies typically differed by 0.01 eV per atom, and by 0.02 in oxides."], "values": {"formation energy": -3.274}, "volume_above_measured_percent": -6.5, "vCPU_hours": 0.24, "longest_run": "LDA relaxation (18 atoms, 48 k-points, 8 steps): 77 s on 4 vCPUs (Intel Xeon)"}], "GGAs": [{"method": "BLYP", "program": "dft", "values": {"formation energy": -3.125}, "volume_above_measured_percent": 3.4, "vCPU_hours": 0.27, "longest_run": "BLYP relaxation (18 atoms, 48 k-points, 9 steps): 98 s on 4 vCPUs (Intel Xeon)"}, {"method": "PBE", "program": "dft", "values": {"formation energy": -2.956}, "volume_above_measured_percent": 0.8, "vCPU_hours": 0.25, "longest_run": "PBE relaxation (18 atoms, 48 k-points, 7 steps): 75 s on 4 vCPUs (Intel Xeon)"}, {"method": "PBEsol", "program": "dft", "values": {"formation energy": -3.017}, "volume_above_measured_percent": -3.0, "vCPU_hours": 0.23, "longest_run": "PBEsol relaxation (18 atoms, 48 k-points, 9 steps): 56 s on 4 vCPUs (AMD EPYC)"}, {"method": "revPBE", "program": "dft", "values": {"formation energy": -2.821}, "volume_above_measured_percent": 3.5, "vCPU_hours": 0.19, "longest_run": "revPBE relaxation (18 atoms, 48 k-points, 9 steps): 65 s on 4 vCPUs (AMD EPYC)"}, {"method": "RPBE", "program": "dft", "values": {"formation energy": -2.812}, "volume_above_measured_percent": 4.5, "vCPU_hours": 0.22, "longest_run": "RPBE relaxation (18 atoms, 48 k-points, 9 steps): 65 s on 4 vCPUs (AMD EPYC)"}], "GGAs with dispersion forces": [{"method": "PBE+D3", "program": "dft", "values": {"formation energy": -3.03}, "volume_above_measured_percent": -1.6, "vCPU_hours": 0.26, "longest_run": "PBE+D3 relaxation (18 atoms, 48 k-points, 8 steps): 1.9 min on 4 vCPUs (Intel Xeon)"}, {"method": "revPBE+D3", "program": "dft", "values": {"formation energy": -2.963}, "volume_above_measured_percent": -1.3, "vCPU_hours": 0.27, "longest_run": "revPBE+D3 relaxation (18 atoms, 48 k-points, 9 steps): 2.2 min on 4 vCPUs (Intel Xeon)"}], "meta-GGAs": [{"method": "r²SCAN", "program": "dft", "values": {"formation energy": -3.197}, "volume_above_measured_percent": -1.8, "vCPU_hours": 0.24, "longest_run": "r²SCAN single point (18 atoms, 48 k-points, spin-polarised): 22 s on 4 vCPUs (AMD EPYC)"}, {"method": "r²SCAN+D3", "program": "dft", "values": {"formation energy": -3.235}, "volume_above_measured_percent": -2.8, "vCPU_hours": 0.24, "longest_run": "r²SCAN+D3 single point (18 atoms, 48 k-points, spin-polarised): 45 s on 4 vCPUs (Intel Xeon)"}, {"method": "r²SCAN+D4", "program": "dft", "values": {"formation energy": -3.226}, "volume_above_measured_percent": -2.5, "vCPU_hours": 0.24, "longest_run": "r²SCAN+D4 single point (18 atoms, 48 k-points, spin-polarised): 22 s on 4 vCPUs (AMD EPYC)"}, {"method": "r²SCAN+rVV10", "program": "dft", "values": {"formation energy": -3.239}, "volume_above_measured_percent": -2.8, "vCPU_hours": 0.37, "longest_run": "r²SCAN+rVV10 relaxation (18 atoms, 48 k-points, 6 steps): 19 s on 16 vCPUs (AMD EPYC)"}], "hybrid functionals": [{"method": "B3LYP", "program": "dft", "values": {"formation energy": -3.255}, "volume_above_measured_percent": 0.9, "vCPU_hours": 1.4, "longest_run": "B3LYP relaxation (18 atoms, 15 k-points, 8 steps): 3.6 min on 16 vCPUs (AMD EPYC)"}, {"method": "HSE06", "program": "dft", "values": {"formation energy": -3.059}, "volume_above_measured_percent": -1.3, "vCPU_hours": 1.2, "longest_run": "HSE06 relaxation (18 atoms, 15 k-points, 8 steps): 2.8 min on 16 vCPUs (AMD EPYC)"}, {"method": "HSE06+D3", "program": "dft", "values": {"formation energy": -3.143}, "volume_above_measured_percent": -4.1, "vCPU_hours": 1.4, "longest_run": "HSE06+D3 relaxation (18 atoms, 15 k-points, 7 steps): 2.3 min on 16 vCPUs (AMD EPYC)"}, {"method": "HSEsol", "program": "dft", "values": {"formation energy": -3.128}, "volume_above_measured_percent": -4.0, "vCPU_hours": 1.5, "longest_run": "HSEsol relaxation (18 atoms, 15 k-points, 7 steps): 2.4 min on 16 vCPUs (AMD EPYC)"}, {"method": "PBE0", "program": "dft", "values": {"formation energy": -3.074}, "volume_above_measured_percent": -1.4, "vCPU_hours": 1.5, "longest_run": "PBE0 relaxation (18 atoms, 15 k-points, 8 steps): 3.2 min on 16 vCPUs (AMD EPYC)"}, {"method": "r²SCAN0", "program": "dft", "values": {"formation energy": -3.24}, "volume_above_measured_percent": -2.7, "vCPU_hours": 2.2, "longest_run": "r²SCAN0 relaxation (18 atoms, 15 k-points, 7 steps): 6.2 min on 16 vCPUs (Intel Xeon)"}, {"method": "r²SCANh", "program": "dft", "values": {"formation energy": -3.215}, "volume_above_measured_percent": -2.1, "vCPU_hours": 1.1, "longest_run": "r²SCANh relaxation (18 atoms, 15 k-points, 5 steps): 2.2 min on 16 vCPUs (AMD EPYC)"}]}}